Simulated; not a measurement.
{"formula": "EuMg5Sb4", "space_group": "P-3m1", "property": "orbital make-up of the electronic states", "method": {"name": "r²SCAN+rVV10, with Löwdin's projections of the states", "program": "our DFT code", "known_error": "In our tests on 61 crystals, our DFT code and VASP agreed within 0.05 eV on a centre and 1 point on a share nine times in ten, but another choice of orbitals often changes a share by 10 to 60% of itself, and typically moves a centre by 0.1 eV, or by 0.3 for an early metal's d and 0.7 for a metal's p."}, "notes": ["Our DFT code projects the states on free atoms' orbitals, made orthogonal by Löwdin's method, and our own script averages over energy, so counts and shares are approximate.", "A shell's centre is the mean energy of the middle 80% of its filled states, over all its element's atoms, and its marks are the means around their 10% and 90% points. Its count includes its share of the bonds, so a formally empty shell has one too.", "Energies are from the Fermi level, and states are counted down to −12 eV, or −17 for Eu 5d, Sb 5s and Sb 5p. A shell may have gaps between its marks, so its centre is a mean and needn't be a level. Weight in a distant band can pull a mark far out, and the centre too.", "Densities of states are of both spins, and are converged to about 5%, except beside narrow peaks and in dips. Those at the Fermi level are averaged over about 0.1 eV, so beside a steep edge they take in its tail.", "The rest of the states lies in shells that aren't named, such as most elements' outer s, or in no orbital, as between the atoms. Most metals' empty p shells aren't projected on, so their neighbours' counts and shares take in part of that weight.", "The d shell of Eu is wide enough to take in part of the neighbours' states, so its weight in the filled states and at the Fermi level can be too high.", "These states are calculated without spin–orbit coupling, which would split Eu 4f and Sb 5p.", "The remaining notes are on the crystal's structure and ground state.", "r²SCAN can make the volume of a compound of divalent Eu 5% too small."], "caution": "The crystal's structure or ground state is in some doubt; see the notes after the results.", "structure": {"cell": {"a": 4.619, "c": 14.883}, "sites": [["Eu", "1a", 0, 0, 0], ["Mg", "1b", 0, 0, 0.5], ["Mg", "2d", "1/3", "2/3", 0.1938], ["Mg", "2d", "1/3", "2/3", 0.6742], ["Sb", "2d", "1/3", "2/3", 0.39], ["Sb", "2d", "1/3", "2/3", 0.8695]], "relaxed_in": "r²SCAN+rVV10", "starting_structure": "a calculated one, made by putting other elements into a structure from the Materials Project or the Crystallography Open Database and relaxing it with the learned potential PET-OMat"}, "values": {"filled_shells": {"Eu 5d": {"electrons_per_atom": 1.5, "centre_eV": null, "lower_mark_eV": null, "upper_mark_eV": -1.6}, "Eu 4f": {"electrons_per_atom": 6.9, "centre_eV": -0.24, "lower_mark_eV": -0.3, "upper_mark_eV": -0.2}, "Sb 5s": {"electrons_per_atom": 1.7, "centre_eV": -9.82, "lower_mark_eV": -10.4, "upper_mark_eV": -7.6}, "Sb 5p": {"electrons_per_atom": 4.7, "centre_eV": -2.88, "lower_mark_eV": -4.7, "upper_mark_eV": -1.6}}, "states_at_the_fermi_level_per_eV_per_atom": 0.075, "mean_states_per_eV_per_atom_in_ranges_from_the_fermi_level": {"−1.5 to 0 eV": 0.56, "−0.3 to 0 eV": 2.32, "0 to 0.3 eV": null, "0 to 1.5 eV": 0.25}, "shares_at_the_fermi_level_percent": {"Eu 4f": 82, "Sb 5p": 8, "Eu 5d": 4, "the rest": 6}, "states_at_the_fermi_level_per_eV_per_atom_of_its_element": {"Eu 5d": 0.03, "Eu 4f": 0.62, "Sb 5s": 0.001, "Sb 5p": 0.015}}, "ground_state": {"method": "r²SCAN+rVV10", "program": "our DFT code", "energy_above_hull_meV_per_atom": 6, "magnetic_order": "ferromagnetic", "kind_of_order_is_decided_in_this_method": false}, "notes_on_the_results": {"notes": ["Part of Eu 5d lies far down, among the s bands, which pull its lower mark down to −9.7 eV, and can pull its centre too, which comes out at −3.83 eV, so neither is given as a value.", "No value is given for the mean density of states from 0 to 0.3 eV, since the k-mesh may be too coarse for it.", "Within 1.5 eV of the Fermi level the density of states, per eV and atom and averaged over about 0.1 eV, is highest (3.47) at −0.25 eV. It stays above half of that from −0.33 to −0.12 eV. Unaveraged, it is under 0.002, as in a gap or a very light band, from about −0.69 to −0.34 eV.", "The remaining notes are on the crystal's structure and ground state.", "The magnetic order is undecided, since the lowest states are too close to rank with confidence.", "r²SCAN puts europium's filled 4f states too high, which often closes a gap, and then makes its magnetic order unreliable. In that functional the crystal's electrons nearly fill whole bands, so the real one may well be a semiconductor.", "r²SCAN+rVV10 can choose the wrong magnetic order in a metal."]}, "run_times": {"this_property": ["Our DFT code, r²SCAN+rVV10 single point with density of states (10 atoms, 243 k-points, 1,280-point k-mesh for the density of states, spin-polarised): 63 s on 16 vCPUs (Intel Xeon)."]}}